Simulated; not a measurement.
{"formula": "Ba3GeO4", "space_group": "Pmn2_1", "property": "infrared spectrum", "method": {"name": "r²SCAN, from the harmonic vibrations at Γ and the Born charges", "program": "dft", "known_error": "In our tests of r²SCAN on 200 measured infrared and Raman lines of 41 crystals, half of the frequencies were within 1.6% and nine in ten within 7%, soft ones worst, but no intensity was compared with a measurement."}, "notes": ["By symmetry, the optical modes are 10A2, seen in Raman spectra alone; and 13A1 + 9B1 + 13B2, seen in both Raman and infrared spectra.", "Only a few kinds of bond are examined in naming a mode's motion, so it may also stretch others.", "The lines are at their harmonic, transverse frequencies, and a negative one is imaginary. Stability away from Γ wasn't calculated. Intensities are areas, averaged over directions and for a mole of the formula as it's written. A relative one has the largest as 100, and is null where symmetry forbids the line. Brackets give the direction of the field that is absorbed. Only the main shares of the kinetic energy are given.", "The remaining notes are on the crystal's structure and ground state.", "The gap in r²SCAN is typically 20 to 30% too narrow, by our tests."], "caution": "Some of these results are doubtful; see the notes after them.", "structure": {"cell": {"a": 11.171, "b": 5.403, "c": 5.411}, "sites": [["Ba", "2a", 0, 0.2522, 0], ["Ba", "4b", 0.2497, 0.2504, 0.5035], ["Ge", "2a", 0, 0.7278, 0.5251], ["O", "2a", 0, 0.3963, 0.4919], ["O", "2a", 0, 0.7602, 0.8564], ["O", "4b", 0.2301, 0.2546, 0.0121]], "relaxed_in": "r²SCAN", "starting_structure": "a calculated one from the Alexandria database"}, "values": {"infrared_active_lines": 35, "strongest_line_cm-1": null, "as_calculated_for_the_unstable_structure": {"strongest_line_cm-1": 182, "its_intensity_km_per_mol": 962, "total_intensity_km_per_mol": 5389, "highest_polar_longitudinal_frequency_cm-1": 661, "lines": [{"frequency_cm-1": -57, "symmetry": "A2", "relative_intensity": null, "raman_active": true, "kinetic_energy": "Ge 66%, O 23%", "motion": "shifts GeO₂ groups"}, {"frequency_cm-1": -42, "symmetry": "B1 (∥ a)", "relative_intensity": 16, "raman_active": true, "kinetic_energy": "Ge 68%, O 20%", "motion": "shifts GeO₂ groups"}, {"frequency_cm-1": 51, "symmetry": "A1 (∥ c)", "relative_intensity": 0, "raman_active": true, "kinetic_energy": "Ba 77%, Ge 15%"}, {"frequency_cm-1": 53, "symmetry": "B2 (∥ b)", "relative_intensity": 0, "raman_active": true, "kinetic_energy": "Ba 79%"}, {"frequency_cm-1": 54, "symmetry": "A2", "relative_intensity": null, "raman_active": true, "kinetic_energy": "Ba 93%"}, {"frequency_cm-1": 56, "symmetry": "B1 (∥ a)", "relative_intensity": 1, "raman_active": true, "kinetic_energy": "Ba 91%"}, {"frequency_cm-1": 64, "symmetry": "A2", "relative_intensity": null, "raman_active": true, "kinetic_energy": "Ba 97%"}, {"frequency_cm-1": 67, "symmetry": "A1 (∥ c)", "relative_intensity": 0, "raman_active": true, "kinetic_energy": "Ba 93%"}, {"frequency_cm-1": 78, "symmetry": "B2 (∥ b)", "relative_intensity": 0, "raman_active": true, "kinetic_energy": "Ba 84%"}, {"frequency_cm-1": 81, "symmetry": "A1 (∥ c)", "relative_intensity": 0, "raman_active": true, "kinetic_energy": "Ba 92%"}, {"frequency_cm-1": 88, "symmetry": "B2 (∥ b)", "relative_intensity": 0, "raman_active": true, "kinetic_energy": "Ba 47%, Ge 35%, O 18%"}, {"frequency_cm-1": 89, "symmetry": "A1 (∥ c)", "relative_intensity": 0, "raman_active": true, "kinetic_energy": "Ge 43%, Ba 33%, O 24%"}, {"frequency_cm-1": 91, "symmetry": "B2 (∥ b)", "relative_intensity": 0, "raman_active": true, "kinetic_energy": "Ba 78%"}, {"frequency_cm-1": 104, "symmetry": "A2", "relative_intensity": null, "raman_active": true, "kinetic_energy": "Ba 66%, O 19%, Ge 15%"}, {"frequency_cm-1": 116, "symmetry": "A1 (∥ c)", "relative_intensity": 26, "raman_active": true, "kinetic_energy": "Ge 47%, Ba 31%, O 22%", "motion": "shifts GeO₂ groups"}, {"frequency_cm-1": 117, "symmetry": "B1 (∥ a)", "relative_intensity": 19, "raman_active": true, "kinetic_energy": "Ba 79%, O 19%"}, {"frequency_cm-1": 119, "symmetry": "B2 (∥ b)", "relative_intensity": 23, "raman_active": true, "kinetic_energy": "Ge 44%, Ba 35%, O 20%", "motion": "shifts GeO₂ groups"}, {"frequency_cm-1": 119, "symmetry": "B1 (∥ a)", "relative_intensity": 23, "raman_active": true, "kinetic_energy": "Ba 84%, O 16%"}, {"frequency_cm-1": 120, "symmetry": "A2", "relative_intensity": null, "raman_active": true, "kinetic_energy": "Ba 85%"}, {"frequency_cm-1": 136, "symmetry": "B2 (∥ b)", "relative_intensity": 0, "raman_active": true, "kinetic_energy": "Ba 81%"}, {"frequency_cm-1": 136, "symmetry": "A1 (∥ c)", "relative_intensity": 0, "raman_active": true, "kinetic_energy": "Ba 81%"}, {"frequency_cm-1": 152, "symmetry": "A2", "relative_intensity": null, "raman_active": true, "kinetic_energy": "O 86%", "motion": "turns GeO₂ groups"}, {"frequency_cm-1": 161, "symmetry": "B1 (∥ a)", "relative_intensity": 9, "raman_active": true, "kinetic_energy": "O 86%"}, {"frequency_cm-1": 165, "symmetry": "B2 (∥ b)", "relative_intensity": 83, "raman_active": true, "kinetic_energy": "O 90%"}, {"frequency_cm-1": 167, "symmetry": "A1 (∥ c)", "relative_intensity": 77, "raman_active": true, "kinetic_energy": "O 90%"}, {"frequency_cm-1": 171, "symmetry": "B1 (∥ a)", "relative_intensity": 8, "raman_active": true, "kinetic_energy": "O 90%"}, {"frequency_cm-1": 172, "symmetry": "A1 (∥ c)", "relative_intensity": 15, "raman_active": true, "kinetic_energy": "O 88%"}, {"frequency_cm-1": 174, "symmetry": "A2", "relative_intensity": null, "raman_active": true, "kinetic_energy": "O 93%"}, {"frequency_cm-1": 174, "symmetry": "B2 (∥ b)", "relative_intensity": 11, "raman_active": true, "kinetic_energy": "O 89%"}, {"frequency_cm-1": 182, "symmetry": "B1 (∥ a)", "relative_intensity": 100, "raman_active": true, "kinetic_energy": "O 66%, Ba 34%"}, {"frequency_cm-1": 187, "symmetry": "A2", "relative_intensity": null, "raman_active": true, "kinetic_energy": "O 88%"}, {"frequency_cm-1": 190, "symmetry": "A1 (∥ c)", "relative_intensity": 0, "raman_active": true, "kinetic_energy": "O 97%"}, {"frequency_cm-1": 190, "symmetry": "B2 (∥ b)", "relative_intensity": 0, "raman_active": true, "kinetic_energy": "O 98%"}, {"frequency_cm-1": 197, "symmetry": "A2", "relative_intensity": null, "raman_active": true, "kinetic_energy": "O 91%"}, {"frequency_cm-1": 220, "symmetry": "B1 (∥ a)", "relative_intensity": 0, "raman_active": true, "kinetic_energy": "O 98%", "motion": "turns GeO₂ groups"}, {"frequency_cm-1": 243, "symmetry": "B1 (∥ a)", "relative_intensity": 1, "raman_active": true, "kinetic_energy": "O 86%", "motion": "turns GeO₂ groups"}, {"frequency_cm-1": 292, "symmetry": "A1 (∥ c)", "relative_intensity": 2, "raman_active": true, "kinetic_energy": "O 100%"}, {"frequency_cm-1": 296, "symmetry": "A2", "relative_intensity": null, "raman_active": true, "kinetic_energy": "O 82%", "motion": "turns GeO₂ groups"}, {"frequency_cm-1": 358, "symmetry": "B2 (∥ b)", "relative_intensity": 5, "raman_active": true, "kinetic_energy": "O 91%"}, {"frequency_cm-1": 363, "symmetry": "A1 (∥ c)", "relative_intensity": 11, "raman_active": true, "kinetic_energy": "O 84%, Ge 16%", "motion": "bends GeO₂ groups"}, {"frequency_cm-1": 365, "symmetry": "B2 (∥ b)", "relative_intensity": 8, "raman_active": true, "kinetic_energy": "O 89%", "motion": "bends GeO₂ groups"}, {"frequency_cm-1": 575, "symmetry": "A1 (∥ c)", "relative_intensity": 42, "raman_active": true, "kinetic_energy": "O 78%, Ge 22%", "motion": "stretches Ge–O antisymmetrically"}, {"frequency_cm-1": 584, "symmetry": "B2 (∥ b)", "relative_intensity": 40, "raman_active": true, "kinetic_energy": "O 78%, Ge 22%", "motion": "stretches Ge–O antisymmetrically"}, {"frequency_cm-1": 634, "symmetry": "A1 (∥ c)", "relative_intensity": 19, "raman_active": true, "kinetic_energy": "O 86%", "motion": "stretches Ge–O symmetrically"}, {"frequency_cm-1": 635, "symmetry": "B2 (∥ b)", "relative_intensity": 20, "raman_active": true, "kinetic_energy": "O 85%", "motion": "stretches Ge–O symmetrically"}]}}, "ground_state": {"method": "r²SCAN", "program": "dft", "energy_above_hull_meV_per_atom": 127, "magnetic_order": "none"}, "notes_on_the_results": {"notes": ["The second strongest line, at 165 cm⁻¹, is 83% as strong as the strongest, so a small error could make them change places. No line or strength counts as a value, since the structure is unstable.", "The Born charges, as means over directions and each element's atoms, are 2.73 for Ba, 1.75 for Ge and −2.49 for O. A line's dipole needn't follow from the mean Born charges, since their principal values run from −3.12 to −1.65 for O.", "An imaginary frequency means that in r²SCAN the crystal would distort along that vibration. Moving the atoms along the vibration at 57i cm⁻¹ would lower the space group to P2_1."]}, "run_times": {"this_property": ["r²SCAN DFPT Γ-point phonons, permittivity and Born charges with their ground state (16 atoms, 48 k-points, further k-points of its own for the field's response): 40 s on 16 vCPUs (AMD EPYC)."]}}